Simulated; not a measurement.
{"formula": "MgB7", "space_group": "Imma", "property": "refractive index and optical absorption", "method": {"name": "r²SCAN by independent particles, moved to HSE06's gap, without excitons, local fields, phonons or spin–orbit coupling", "program": "dft", "known_error": "In our tests on 54 crystals with direct gaps over 1.2 eV, it missed the refractive index measured below the gap by 3% on average, while Abbe numbers were about a quarter too high, and absorption near the edge was often only half the measured."}, "notes": ["The onsets share the error of HSE06's gap. In our tests on 150 semiconductors to which it gave 1 to 4 eV, HSE06 missed the measured gap by 0.3 eV on average, and was up to about 1 eV too narrow in ionic ones.", "Coordinates of k are in the reciprocal axes of the conventional cell.", "The remaining notes are on the crystal's structure and ground state.", "The gap in r²SCAN is typically 20 to 30% too narrow, by our tests."], "caution": "Some of these results are doubtful; see the notes after them.", "values": {"refractive_index_at_long_wavelengths": 2.91, "electronic_permittivity": 8.5, "refractive_index_at_589_nm": 3.12, "refractive_index_at_589_nm_by_polarisation": {"along a": 3.07, "along b": 3.21, "along c": 3.07}, "birefringence_at_long_wavelengths": 0.094, "birefringence_at_589_nm": 0.144, "abbe_number": null, "onset_of_direct_absorption_at_1_per_μm_eV": 2.76, "onset_above_band_gap_eV": 0.6, "onset_of_direct_absorption_at_10_per_μm_eV": 2.96, "direct_absorption_at_589_nm_per_μm": 0, "efficiency_of_an_ideal_solar_cell_0.5_μm_thick_by_direct_absorption_percent": 6.9}, "structure": {"cell": {"a": 5.957, "b": 10.436, "c": 8.1}, "sites": [["Mg", "4c", 0.25, 0.25, 0.25], ["Mg", "4e", 0, 0.25, 0.6348], ["B", "8h", 0, 0.0825, 0.1761], ["B", "8h", 0, 0.1411, 0.3843], ["B", "8h", 0, 0.1662, 0.9755], ["B", "16j", 0.1557, 0.0637, 0.8368], ["B", "16j", 0.2468, 0.078, 0.0447]], "relaxed_in": "r²SCAN", "starting_structure": "a measured one from the Crystallography Open Database"}, "ground_state": {"method": "r²SCAN", "program": "dft", "energy_above_hull_meV_per_atom": 0, "magnetic_order": "none"}, "notes_on_the_results": {"notes": ["Every transition is moved up by 0.46 eV, which makes the least direct gap 2.47 eV, as in HSE06. The band gap in HSE06 is 2.16 eV, and without phonons nothing is absorbed between the two.", "The transition across r²SCAN's least direct gap, at a point near k = (0.21, 0, 0.1), is weak: its Kane energy 2|p|²/m is 0.02 eV, as a mean over polarisations (0.00 along a, 0.00 along b and 0.07 along c). The first transition at that point whose mean Kane energy is 1 eV or more lies 1.41 eV higher.", "Some polarisation reaches 1 per μm at 2.72 eV, and at 2.85 eV all of them do, a spread of 0.13 eV. By axis, it is first reached at 2.72 eV along a, 2.74 eV along b and 2.85 eV along c.", "Up to 9 eV, the mean ε₂, smoothed, has a peak of 14 at 6.9 eV.", "The mean index rises by 0.2143 from 656 to 486 nm, for an Abbe number of 9.9, which doesn't count, since the crystal absorbs at or near those wavelengths.", "Sunlight (AM1.5G) offers 11.4 mA/cm² above the band gap of 2.16 eV, of which a film 500 nm thick on a mirror, with no reflection at its front, absorbs 4.1. With only the radiative loss of a perfect absorber with that gap, a film's efficiency would be 6.9%. That counts only direct absorption. With so indirect a gap a real film also absorbs with a phonon's help, as silicon does, and could be far more efficient."]}, "run_times": {"this_property": ["HSE06 single point with band energies (32 atoms, 45 k-points, bands at 6 k-points): 1.7 min on 16 vCPUs (Intel Xeon).", "r²SCAN single point with independent-particle optics, 2 runs (32 atoms, 72 k-points): 12 s (1 k-point for the optics, 40 empty bands) and 6.8 min (69 empty bands) on 4 vCPUs.", "Together these used 56 vCPU-minutes."]}}